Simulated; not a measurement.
{"formula": "La2VN3", "space_group": "Immm", "property": "altermagnetism and spin splitting", "method": {"name": "r²SCAN", "program": "dft", "known_error": "Its classing of a given order agreed with a second analysis for all 137 antiferromagnets in our tests, so it is as sure as the calculated order and structure."}, "notes": ["In the calculated order, spins are opposed in all of the V–V pairs at 3.63 Å and in none at 3.92 Å. The real crystal's pattern can be another.", "The remaining notes are on the crystal's structure and ground state.", "r²SCAN can give a metal moments that are too large, or that the real one lacks, and can choose the wrong order."], "caution": "The crystal's structure or ground state is in some doubt; see the notes after the results.", "values": {"is_altermagnet": false, "largest_spin_moment_within_a_sphere_μB": 0.44}, "structure": {"cell": {"a": 3.634, "b": 3.921, "c": 12.886}, "sites": [["La", "4i", 0, 0, 0.3548], ["V", "2a", 0, 0, 0], ["N", "2d", 0.5, 0, 0.5], ["N", "4i", 0, 0, 0.1524]], "relaxed_in": "r²SCAN", "starting_structure": "a calculated one, made by putting other elements into a structure from the Materials Project or the Crystallography Open Database and relaxing it with the learned potential PET-OMat"}, "ground_state": {"method": "r²SCAN", "program": "dft", "energy_above_hull_meV_per_atom": 62, "magnetic_order": "antiferromagnetic"}, "notes_on_the_results": {"notes": ["It isn't an altermagnet, since a translation takes one spin's atoms to the other's, which makes the two spins' bands the same at every k-point. None of the orders that were searched is one.", "The remaining notes are on the crystal's structure and ground state.", "The crystal lies 62 meV per atom above another structure of this formula, one built by analogy with a form of Sr₂VN₃, in space group C2/c.", "The ground state's bands, in r²SCAN, touch or overlap only slightly, and that functional can close a real gap."]}}